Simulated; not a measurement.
{"formula": "Sr3Ga3Al", "space_group": "C2/m", "property": "surface energy and work function", "of": {"face": "(0 1 0)", "termination": "Sr3Ga3Al, with Sr3Ga3Al at 2.38 Å beneath it as cut"}, "method": {"name": "r²SCAN on a slab", "program": "dft", "known_error": "In our r²SCAN tests, work functions were 0.2 eV too low on average and up to 0.7 (37 faces of 16 crystals), and five elements' mean surface energies within 21% of measurement; compounds' are untested."}, "notes": ["The surface stress is rough: in our test on one face of a metal, it went from 0.8 to 1.9 N/m with the mesh and the thickness.", "The cut breaks 19.5 Sr–Ga (3.25 to 3.56 Å), 6.1 Sr–Sr (4.02 to 4.09 Å), 4.9 Sr–Al (3.30 to 3.55 Å) and 2.4 Ga–Al (2.77 Å) bonds per nm², for the two new faces together.", "The slab is bare and stoichiometric. A learned potential (PET-OMat) chose its cut and starting positions, from which r²SCAN relaxed it. A reconstruction may have been missed, and no other thickness was tried."], "values": {"surface_energy_J_per_m2": 0.81, "work_function_eV": 3.07, "tensile_surface_stress_averaged_over_directions_N_per_m": 0.4, "outer_atoms_move_out_from_slab_middle_A": {"Sr": {"least": -0.03, "greatest": 0.13}, "Ga": {"least": -0.23, "greatest": -0.09}, "Al": -0.2}}, "structure": {"cell": {"a": 11.397, "b": 4.762, "c": 15.466, "beta": 111.15}, "sites": [["Sr", "4i", 0.0333, 0, 0.3838], ["Sr", "4i", 0.1058, 0, 0.9215], ["Sr", "4i", 0.2501, 0, 0.2306], ["Ga", "4i", 0.3651, 0, 0.4647], ["Ga", "4i", 0.405, 0, 0.9234], ["Ga", "4i", 0.4471, 0, 0.7683], ["Al", "4i", 0.2598, 0, 0.6016]], "relaxed_in": "r²SCAN", "starting_structure": "a calculated one from the Alexandria database", "slab": {"atoms": 70, "thickness_A": 11.9, "surface_cell": {"a": 11.4, "b": 15.47, "gamma": 111.1}}}, "ground_state": {"method": "r²SCAN", "program": "dft", "energy_above_hull_meV_per_atom": 27, "magnetic_order": "none"}, "run_times": {"this_property": ["The learned potential PET-OMat, first guess at the structure, which DFT may not use (14 atoms): 8 s on 4 vCPUs (Intel Xeon).", "The learned potential PET-OMat, screening and relaxations of candidate slabs, 3 runs (at most 112 atoms): from 37 s (1 face) to 6.2 min (16 faces) on 16 vCPUs, summing to 7.6 min.", "r²SCAN relaxation in a fixed cell, 5 runs (cell with vacuum): from 11 s (14 atoms, 64 k-points, 5 steps) to 84 s (70 atoms, 12 k-points, 6 steps) on 16 vCPUs, summing to 2.8 min.", "r²SCAN single point, 8 runs: from 11 s (14 atoms, 144 k-points, cell with vacuum) to 75 s (14 atoms, 560 k-points) on 16 vCPUs, summing to 4.2 min.", "Together these used 3.9 vCPU-hours.", "These runs were for 5 cuts of its faces together."]}}